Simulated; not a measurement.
{"property": "core-level binding energies and their shifts (XPS)", "surface": "hydroxylated bixbyite Y₂O₃(111), with 3.1 bridging OH per nm²", "species": "The face's own top atoms, with nothing added.", "structure_from": "r²SCAN+rVV10 in our DFT code relaxed it.", "series": ["Core levels of hydroxylated crystalline oxides, changing the oxide", "Core levels of bixbyite Y₂O₃(111), changing how the surface is ended"], "slab": "The slab was cut from the bulk crystal, with 3 trilayers, of which the lowest is held. Water was split on it, at places that were sought with the learned potential PET-MAD and ranked in r²SCAN+rVV10. Its back has the same ending, which is held too. Here its cell has 12 H, 78 O and 48 Y in all, on 1.94 nm².", "definition": "A binding energy is the energy that takes one electron out of that atom's core shell, with the other electrons relaxed and the nuclei held, as in the main line of an X-ray photoelectron spectrum (XPS). It counts from the clean face's vacuum level, with the substrate's own lines held where they are on the clean face, as spectra are aligned in practice. A measured spectrum counts from the sample's Fermi level, and so lies several eV lower, so it's the distances between the lines here, the substrate's included, that compare with one. A shift is this line less the other, so that a positive one is a higher binding energy. Its initial-state part is the change in the depth of the shell's Kohn–Sham level without a hole, and its final-state part is the rest, which is negative where the hole is better screened. Satellites, multiplets and vibrations are left out.", "method": "Plane-wave PAW DFT in VASP 6.6.1, in r²SCAN, HSE06 and PBEsol, all on that one structure, with a cutoff of 450 eV, real-space projectors, Gaussian smearing of 0.05 eV, the Γ point, and the Coulomb kernel cut off across the vacuum. The PAW files are H, O and Y_sv. Each energy is the difference of two self-consistent total energies, with and without the hole (ΔSCF). The hole is spherical and has no spin, and the rest of the core is frozen. The runs have no spin. The electron leaves the slab. Our own classical correction turns the thin slab, with a hole in every cell, into a thick solid with one hole. It treats the hole as a charge in a layered dielectric (after Komsa and Pasquarello, Phys. Rev. Lett. 110, 095505, 2013), whose permittivity is the slab's own answer to a field in r²SCAN. With a hole the bands' fillings are held, with few or no empty bands, so VASP's warnings of too few bands and of their order are expected. The energy is minimised until a step gains under 3 meV, or for at most 16 steps (twice, if those still gain over 30), in PBEsol from the ground state's orbitals, and then in each other functional from the last one's. That aims at the state which grows out of the ground state, though where the hole pulls an empty level down, electrons can drift into it. Charges are Bader's, from critic2, and count the hole's own. They're only a rough guide to a shift, since a hole makes its atom's basin swell, and the border between two atoms of one element moves easily. A bond here is a distance within about 0.4 Å of the sum of two covalent radii.", "scale": "The calculation gives only differences, so each functional is made to match one measured line of each element, which no shift depends on: O 1s at 539.9 eV in H2O gas (as given by Ozaki et al., 2016); Y 3d5/2 at 155.8 eV from the Fermi level in yttrium (as given by the X-Ray Data Booklet), with HSE06 made to match r²SCAN on YCp3 gas instead. ", "known_errors": "Our lab check was on OH, water and small molecules on oxides, half of them on TiO₂. r²SCAN missed 14 measured shifts between two lines of one element in one sample by 0.30 eV on average, or 11% of their mean size (HSE06 by 0.31 eV and PBEsol by 0.29 eV), and by 1.1 at most, and had the right sign in 14 of the 14 of 0.2 eV or more. It missed 4 distances between lines of unlike elements by 0.34 eV on average, or 0.16% (HSE06 by 0.26 eV and PBEsol by 0.53 eV), and by 0.5 at most. That met our own marks. It had no case like this one, with such a species on this sort of substrate, so these values' errors may be larger. A transition metal's own line in a compound is less sure: r²SCAN missed 6 measured shifts of Ti, Cr, Fe and Co between gases by 0.45 eV on average, or 18% (HSE06 by 0.30 eV). The scale of Y is set in a metallic crystal, and carries over to other materials less well. On such scales r²SCAN's binding energies of gases were off from measurements by -0.1 to +0.1 eV for Sn, -1.2 to -0.3 eV for Ti, -1.1 to -0.3 eV for Cr, +0.3 to +0.4 eV for Fe and +0.2 to +0.9 eV for Co (at most 0.3%), and no other element was tested. A distance between such a line and another element's has that error too, and shifts between like compounds should be surer. On the molecules by which we chose the PAW files, r²SCAN's shifts differed on average from those of all-electron PySCF, whose whole core relaxes, by 0.03 eV for O (2%; 8 molecules; 0.05 eV in the final-state part alone) and 0.01 eV for Y (1%; 3 molecules; 0.03 eV in the final-state part alone). In tests on a few insulators and semiconductors, a line moved by 0.03 eV on average and 0.16 at most with the holes twice as far apart, at the same coverage (21 holes, in PBEsol); by 0.03 eV on average and 0.10 at most with a thicker slab (9 holes, in PBEsol); by 0.01 eV on average and 0.08 at most with a finer k-mesh (15 holes, in PBEsol); by 0.03 eV on average and 0.13 at most with a cutoff of 600 eV and exact projectors (9 holes, in r²SCAN). Between our thin slabs of one compound, the distance of the substrate's own lines from each other varies by up to about 0.4 eV (0.7 in SrTiO₃). A line also depends on its structure: bonds 0.02 Å shorter moved one molecule's Hf 4f by 0.22 eV.", "substrate": {"about": "Its own lines are of a hole on one atom near the clean slab's middle, which is only 4 Å under its outermost atoms, moved by their initial-state shifts to the mean of that element's atoms there.", "binding_energy_eV": {"Y 3d5/2": {"r²SCAN": 159.92, "HSE06": 160.01, "PBEsol": 159.85}, "O 1s": {"r²SCAN": 532.89, "HSE06": 532.81, "PBEsol": 533.15}}, "standard_deviation_of_those_atoms'_levels_in_r²SCAN_eV": {"Y": 0.16, "O": 0.09}, "electronic_permittivity_in_the_slab's_middle_in_r²SCAN": 3.9}, "lines": [{"line": "O 1s", "atom": "O1", "which_is": "O bonded to H and 3 Y", "atoms_like_it_with_itself": 3, "bond_lengths_ang": {"H": [0.96], "Y": [2.41, 2.5, 2.8]}, "height_over_the_clean_face's_outermost_heavy_atom_ang": 0.0, "binding_energy_eV": {"r²SCAN": 535.3, "HSE06": 535.25, "PBEsol": 535.34}, "shifts": [{"from": "the substrate's own line", "eV": {"r²SCAN": 2.41, "HSE06": 2.44, "PBEsol": 2.2}, "initial-state_part_in_r²SCAN_eV": 1.08, "final-state_part_in_r²SCAN_eV": 1.33}], "in_r²SCAN": {"bader_charge_without_and_with_the_hole_e": [-1.41, -0.84], "correction_for_the_hole's_images_already_included_eV": 1.75}}, {"line": "O 1s", "atom": "O2", "which_is": "O bonded to H and 3 Y", "atoms_like_it_with_itself": 3, "bond_lengths_ang": {"H": [0.96], "Y": [2.4, 2.45, 2.47]}, "height_over_the_clean_face's_outermost_heavy_atom_ang": -0.1, "binding_energy_eV": {"r²SCAN": 535.96, "HSE06": 535.93, "PBEsol": 535.97}, "shifts": [{"from": "the substrate's own line", "eV": {"r²SCAN": 3.07, "HSE06": 3.12, "PBEsol": 2.82}, "initial-state_part_in_r²SCAN_eV": 1.69, "final-state_part_in_r²SCAN_eV": 1.38}], "in_r²SCAN": {"bader_charge_without_and_with_the_hole_e": [-1.41, null], "correction_for_the_hole's_images_already_included_eV": 1.73}}, {"line": "Y 3d5/2", "atom": "Y3", "which_is": "Y bonded to 6 O", "atoms_like_it_with_itself": 13, "bond_lengths_ang": {"O": [2.23, 2.25, 2.25, 2.26, 2.28, 2.8]}, "height_over_the_clean_face's_outermost_heavy_atom_ang": -1.6, "binding_energy_eV": {"r²SCAN": 160.32, "HSE06": 160.44, "PBEsol": 160.22}, "shifts": [{"from": "the substrate's own line", "eV": {"r²SCAN": 0.4, "HSE06": 0.42, "PBEsol": 0.37}, "initial-state_part_in_r²SCAN_eV": 0.4, "final-state_part_in_r²SCAN_eV": 0.0}], "in_r²SCAN": {"bader_charge_without_and_with_the_hole_e": [2.2, 2.49], "range_of_the_like_atoms'_initial-state_shifts_from_this_one_eV": [-0.25, 0.23], "correction_for_the_hole's_images_already_included_eV": 1.6}}, {"line": "O 1s", "atom": "O4", "which_is": "O bonded to 3 Y", "atoms_like_it_with_itself": 9, "bond_lengths_ang": {"Y": [2.2, 2.22, 2.23]}, "height_over_the_clean_face's_outermost_heavy_atom_ang": -0.6, "binding_energy_eV": {"r²SCAN": 532.53, "HSE06": 532.45, "PBEsol": 532.77}, "shifts": [{"from": "the substrate's own line", "eV": {"r²SCAN": -0.36, "HSE06": -0.35, "PBEsol": -0.37}, "initial-state_part_in_r²SCAN_eV": -0.49, "final-state_part_in_r²SCAN_eV": 0.13}], "in_r²SCAN": {"bader_charge_without_and_with_the_hole_e": [-1.46, -0.85], "range_of_the_like_atoms'_initial-state_shifts_from_this_one_eV": [-0.11, 0.04], "correction_for_the_hole's_images_already_included_eV": 1.67}}, {"line": "Y 3d5/2", "atom": "Y5", "which_is": "Y bonded to 5 O", "atoms_like_it_with_itself": 3, "bond_lengths_ang": {"O": [2.18, 2.2, 2.22, 2.24, 2.43]}, "height_over_the_clean_face's_outermost_heavy_atom_ang": -1.2, "binding_energy_eV": {"r²SCAN": 160.03, "HSE06": 160.13, "PBEsol": 159.95}, "shifts": [{"from": "the substrate's own line", "eV": {"r²SCAN": 0.1, "HSE06": 0.12, "PBEsol": 0.1}, "initial-state_part_in_r²SCAN_eV": 0.06, "final-state_part_in_r²SCAN_eV": 0.04}], "in_r²SCAN": {"bader_charge_without_and_with_the_hole_e": [2.18, 2.47], "correction_for_the_hole's_images_already_included_eV": 1.63}}, {"line": "O 1s", "atom": "O6", "which_is": "O bonded to 4 Y", "atoms_like_it_with_itself": 12, "bond_lengths_ang": {"Y": [2.23, 2.28, 2.33, 2.34]}, "height_over_the_clean_face's_outermost_heavy_atom_ang": -1.8, "binding_energy_eV": {"r²SCAN": 532.79, "HSE06": 532.72, "PBEsol": 533.05}, "shifts": [{"from": "the substrate's own line", "eV": {"r²SCAN": -0.1, "HSE06": -0.09, "PBEsol": -0.1}, "initial-state_part_in_r²SCAN_eV": -0.24, "final-state_part_in_r²SCAN_eV": 0.14}], "in_r²SCAN": {"bader_charge_without_and_with_the_hole_e": [-1.47, -0.87], "range_of_the_like_atoms'_initial-state_shifts_from_this_one_eV": [-0.05, 0.36], "correction_for_the_hole's_images_already_included_eV": 1.6}}], "agreement_of_the_functionals": {"shifts_whose_sign_they_agree_on": 4, "shifts_whose_sign_they_disagree_on": 0, "other_shifts_within_0.1_eV_of_zero_in_one_or_more": 2, "their_mean_span": "0.11 eV, or 10% of the shifts' mean size"}, "structure": {"about": "In Å, with z along the outward normal. The atoms with lines are numbered, and the slab's nearest atoms follow.", "cell_ang": [[14.966, 0.0, 0.0], [-7.483, 12.961, 0.0], [0.0, 0.0, 21.0]], "atoms": ["O1 0.00 0.00 0.00", "O2 -1.93 -3.18 -0.13", "Y3 -2.09 1.03 -1.55", "O4 1.93 -3.25 -0.60", "Y5 5.76 1.36 -1.15", "O6 -1.69 5.43 -1.84", "H -2.16 -3.17 0.80", "H -0.09 0.12 0.95", "O 5.51 1.12 -3.31", "Y 3.57 -1.88 -1.15", "O 5.40 3.46 -0.60", "Y 1.73 -5.27 -1.48", "O 7.51 0.05 -0.77", "O -0.24 2.25 -1.84", "Y 0.30 4.44 -1.55", "Y 0.07 -2.13 -1.13", "O 3.83 0.28 -0.77", "O -2.11 1.27 -3.79", "O -3.95 -0.02 -0.82", "O -1.61 -1.09 -2.17", "O -3.72 2.59 -1.84", "Y -3.86 4.80 -1.55", "Y -1.80 7.69 -1.27", "Y -1.66 5.72 -4.16", "Y -1.88 -5.22 -1.41", "O 7.60 2.62 -2.11", "Y -3.64 -2.06 -1.48", "Y 1.77 1.22 -1.28", "O 1.55 -0.93 -2.11", "O 3.65 -6.03 -0.82"]}, "run_times": ["the ground state of a slab in VASP, in PBEsol and then r²SCAN and then HSE06, with its answer to a field (138 atoms): 5,670 s on 16 vCPUs (AMD EPYC).", "a core hole of a slab in VASP, in PBEsol and then r²SCAN and then HSE06, 8 runs (138 atoms): 2,021 to 4,191 s each on 16 vCPUs (AMD EPYC, Intel Xeon)."]}